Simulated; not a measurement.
{"formula": "Zr2ON2", "space_group": "P1", "property": "electric field gradients and quadrupole couplings", "method": {"name": "r²SCAN", "program": "dft", "known_error": "In our tests on 74 crystals, 83 quadrupole couplings of various elements lay typically 10% from the measured ones, and within 25% four times in five, though small ones can be far off."}, "notes": ["The gradients are for atoms at rest. Vzz is the tensor's principal value of largest size. A coupling is the size of eQVzz/h, for the isotope's tabulated quadrupole moment Q (Stone, IAEA, INDC(NDS)-0833, 2021). A site's number counts its element's sites in the structure's order.", "The remaining notes are on the crystal's structure and ground state.", "The gap in r²SCAN is typically 20 to 30% too narrow, by our tests."], "caution": "Some of these results are doubtful; see the notes after them.", "structure": {"cell": {"a": 8.762, "b": 8.778, "c": 8.803, "alpha": 109.57, "beta": 109.33, "gamma": 109.35}, "sites": [["Zr", "1a", 0, 0, 0], ["Zr", "1a", 0.0008, 0.4909, 0.4975], ["Zr", "1a", 0.0343, 0.7042, 0.246], ["Zr", "1a", 0.2158, 0.1814, 0.4654], ["Zr", "1a", 0.2426, 0.4533, 0.2082], ["Zr", "1a", 0.2614, 0.9633, 0.7174], ["Zr", "1a", 0.2931, 0.7507, 0.9748], ["Zr", "1a", 0.4719, 0.2232, 0.1897], ["Zr", "1a", 0.4891, 0.9302, 0.429], ["Zr", "1a", 0.5029, 0.4303, 0.9378], ["Zr", "1a", 0.5298, 0.7067, 0.7553], ["Zr", "1a", 0.7147, 0.6716, 0.4691], ["Zr", "1a", 0.7391, 0.4628, 0.715], ["Zr", "1a", 0.7434, 0.967, 0.2202], ["Zr", "1a", 0.7817, 0.2553, 0.9661], ["Zr", "1a", 0.9566, 0.2133, 0.684], ["O", "1a", 0.024, 0.495, 0.7665], ["O", "1a", 0.2011, 0.9498, 0.942], ["O", "1a", 0.2127, 0.1983, 0.7309], ["O", "1a", 0.4807, 0.708, 0.4915], ["O", "1a", 0.7447, 0.0012, 0.9894], ["O", "1a", 0.7614, 0.9263, 0.4537], ["O", "1a", 0.9709, 0.9159, 0.2025], ["O", "1a", 0.9745, 0.7437, 0.4821], ["N", "1a", 0.0096, 0.4548, 0.2529], ["N", "1a", 0.0227, 0.2201, 0.943], ["N", "1a", 0.2338, 0.6873, 0.1685], ["N", "1a", 0.2579, 0.2303, 0.2595], ["N", "1a", 0.2801, 0.7243, 0.7032], ["N", "1a", 0.2886, 0.9731, 0.4889], ["N", "1a", 0.4728, 0.4293, 0.6722], ["N", "1a", 0.4909, 0.4796, 0.1886], ["N", "1a", 0.5141, 0.6964, 0.9923], ["N", "1a", 0.518, 0.184, 0.9517], ["N", "1a", 0.5219, 0.0071, 0.2296], ["N", "1a", 0.7066, 0.1903, 0.6814], ["N", "1a", 0.7216, 0.4217, 0.4476], ["N", "1a", 0.7815, 0.5101, 0.9895], ["N", "1a", 0.7928, 0.7381, 0.7522], ["N", "1a", 0.9874, 0.2324, 0.4492]], "relaxed_in": "r²SCAN", "starting_structure": "a calculated one from the Materials Project"}, "values": {"sites": {"Zr1": {"Vzz_1e21_V_per_m2": -11.1, "asymmetry": 0.08, "isotope": "91Zr", "quadrupole_coupling_size_MHz": 47.1, "highest_NQR_line_MHz": 14.1}, "Zr2": {"Vzz_1e21_V_per_m2": -4.8, "asymmetry": 0.6, "isotope": "91Zr", "quadrupole_coupling_size_MHz": 20.4, "highest_NQR_line_MHz": 5.78}, "Zr3": {"Vzz_1e21_V_per_m2": -9.57, "asymmetry": 0.8, "isotope": "91Zr", "quadrupole_coupling_size_MHz": 40.7, "highest_NQR_line_MHz": 11.1}, "Zr4": {"Vzz_1e21_V_per_m2": -4.02, "asymmetry": 0.2, "isotope": "91Zr", "quadrupole_coupling_size_MHz": 17.1, "highest_NQR_line_MHz": 5.09}, "Zr5": {"Vzz_1e21_V_per_m2": 12.8, "asymmetry": 0.31, "isotope": "91Zr", "quadrupole_coupling_size_MHz": 54.3, "highest_NQR_line_MHz": 16.0}, "Zr6": {"Vzz_1e21_V_per_m2": 13.3, "asymmetry": 0.07, "isotope": "91Zr", "quadrupole_coupling_size_MHz": 56.6, "highest_NQR_line_MHz": 17.0}, "Zr7": {"Vzz_1e21_V_per_m2": -8.51, "asymmetry": 0.76, "isotope": "91Zr", "quadrupole_coupling_size_MHz": 36.2, "highest_NQR_line_MHz": 9.96}, "Zr8": {"Vzz_1e21_V_per_m2": -7.07, "asymmetry": 0.34, "isotope": "91Zr", "quadrupole_coupling_size_MHz": 30.1, "highest_NQR_line_MHz": 8.83}, "Zr9": {"Vzz_1e21_V_per_m2": -7.82, "asymmetry": 0.99, "isotope": "91Zr", "quadrupole_coupling_size_MHz": 33.3, "highest_NQR_line_MHz": 8.83}, "Zr10": {"Vzz_1e21_V_per_m2": 8.39, "asymmetry": 0.93, "isotope": "91Zr", "quadrupole_coupling_size_MHz": 35.7, "highest_NQR_line_MHz": 9.55}, "Zr11": {"Vzz_1e21_V_per_m2": -11.1, "asymmetry": 0.7, "isotope": "91Zr", "quadrupole_coupling_size_MHz": 47.1, "highest_NQR_line_MHz": 13.1}, "Zr12": {"Vzz_1e21_V_per_m2": -6.61, "asymmetry": 0.81, "isotope": "91Zr", "quadrupole_coupling_size_MHz": 28.1, "highest_NQR_line_MHz": 7.68}, "Zr13": {"Vzz_1e21_V_per_m2": 12.4, "asymmetry": 0.26, "isotope": "91Zr", "quadrupole_coupling_size_MHz": 53.0, "highest_NQR_line_MHz": 15.7}, "Zr14": {"Vzz_1e21_V_per_m2": 14.0, "asymmetry": 0.44, "isotope": "91Zr", "quadrupole_coupling_size_MHz": 59.5, "highest_NQR_line_MHz": 17.2}, "Zr15": {"Vzz_1e21_V_per_m2": -7.66, "asymmetry": 0.26, "isotope": "91Zr", "quadrupole_coupling_size_MHz": 32.6, "highest_NQR_line_MHz": 9.66}, "Zr16": {"Vzz_1e21_V_per_m2": -12.1, "asymmetry": 0.83, "isotope": "91Zr", "quadrupole_coupling_size_MHz": 51.4, "highest_NQR_line_MHz": 14.0}, "O1": {"Vzz_1e21_V_per_m2": -2.04, "asymmetry": 0.8, "isotope": "17O", "quadrupole_coupling_size_MHz": 1.26, "highest_NQR_line_MHz": 0.345}, "O2": {"Vzz_1e21_V_per_m2": 2.0, "asymmetry": 0.57, "isotope": "17O", "quadrupole_coupling_size_MHz": 1.24, "highest_NQR_line_MHz": 0.352}, "O3": {"Vzz_1e21_V_per_m2": 2.4, "asymmetry": 0.58, "isotope": "17O", "quadrupole_coupling_size_MHz": 1.49, "highest_NQR_line_MHz": 0.422}, "O4": {"Vzz_1e21_V_per_m2": 2.02, "asymmetry": 0.56, "isotope": "17O", "quadrupole_coupling_size_MHz": 1.25, "highest_NQR_line_MHz": 0.356}, "O5": {"Vzz_1e21_V_per_m2": 1.88, "asymmetry": 0.76, "isotope": "17O", "quadrupole_coupling_size_MHz": 1.17, "highest_NQR_line_MHz": 0.321}, "O6": {"Vzz_1e21_V_per_m2": 1.43, "asymmetry": 0.68, "isotope": "17O", "quadrupole_coupling_size_MHz": 0.884, "highest_NQR_line_MHz": 0.246}, "O7": {"Vzz_1e21_V_per_m2": 2.17, "asymmetry": 0.82, "isotope": "17O", "quadrupole_coupling_size_MHz": 1.34, "highest_NQR_line_MHz": 0.366}, "O8": {"Vzz_1e21_V_per_m2": 1.75, "asymmetry": 0.64, "isotope": "17O", "quadrupole_coupling_size_MHz": 1.09, "highest_NQR_line_MHz": 0.305}, "N1": {"Vzz_1e21_V_per_m2": 1.55, "asymmetry": 0.2, "Vzz_axis": "at 72° to its shortest bond (to Zr)", "isotope": "14N", "quadrupole_coupling_size_MHz": 0.768, "highest_NQR_line_MHz": 0.614}, "N2": {"Vzz_1e21_V_per_m2": -1.34, "asymmetry": 0.59, "Vzz_axis": "at 61° to its shortest bond (to Zr)", "isotope": "14N", "quadrupole_coupling_size_MHz": 0.66, "highest_NQR_line_MHz": 0.593}, "N3": {"Vzz_1e21_V_per_m2": 1.17, "asymmetry": 0.99, "isotope": "14N", "quadrupole_coupling_size_MHz": 0.578, "highest_NQR_line_MHz": 0.578}, "N4": {"Vzz_1e21_V_per_m2": 1.46, "asymmetry": 0.31, "Vzz_axis": "at 75° to its shortest bond (to Zr)", "isotope": "14N", "quadrupole_coupling_size_MHz": 0.723, "highest_NQR_line_MHz": 0.599}, "N5": {"Vzz_1e21_V_per_m2": -1.23, "asymmetry": 0.57, "Vzz_axis": "at 30° to its shortest bond (to Zr)", "isotope": "14N", "quadrupole_coupling_size_MHz": 0.608, "highest_NQR_line_MHz": 0.543}, "N6": {"Vzz_1e21_V_per_m2": 1.2, "asymmetry": 0.87, "Vzz_axis": "at 70° to its shortest bond (to Zr)", "isotope": "14N", "quadrupole_coupling_size_MHz": 0.593, "highest_NQR_line_MHz": 0.574}, "N7": {"Vzz_1e21_V_per_m2": -1.07, "asymmetry": 0.77, "Vzz_axis": "at 63° to its shortest bond (to Zr)", "isotope": "14N", "quadrupole_coupling_size_MHz": 0.527, "highest_NQR_line_MHz": 0.497}, "N8": {"Vzz_1e21_V_per_m2": 1.04, "asymmetry": 0.9, "Vzz_axis": "at 23° to its shortest bond (to Zr)", "isotope": "14N", "quadrupole_coupling_size_MHz": 0.516, "highest_NQR_line_MHz": 0.502}, "N9": {"Vzz_1e21_V_per_m2": -1.22, "asymmetry": 0.93, "Vzz_axis": "at 60° to its shortest bond (to Zr)", "isotope": "14N", "quadrupole_coupling_size_MHz": 0.603, "highest_NQR_line_MHz": 0.592}, "N10": {"Vzz_1e21_V_per_m2": -1.36, "asymmetry": 0.72, "Vzz_axis": "at 27° to its shortest bond (to Zr)", "isotope": "14N", "quadrupole_coupling_size_MHz": 0.672, "highest_NQR_line_MHz": 0.625}, "N11": {"Vzz_1e21_V_per_m2": 1.29, "asymmetry": 0.42, "Vzz_axis": "at 72° to its shortest bond (to Zr)", "isotope": "14N", "quadrupole_coupling_size_MHz": 0.64, "highest_NQR_line_MHz": 0.548}, "N12": {"Vzz_1e21_V_per_m2": 1.54, "asymmetry": 0.81, "Vzz_axis": "at 86° to its shortest bond (to Zr)", "isotope": "14N", "quadrupole_coupling_size_MHz": 0.761, "highest_NQR_line_MHz": 0.726}, "N13": {"Vzz_1e21_V_per_m2": 1.32, "asymmetry": 0.37, "Vzz_axis": "at 72° to its shortest bond (to Zr)", "isotope": "14N", "quadrupole_coupling_size_MHz": 0.652, "highest_NQR_line_MHz": 0.549}, "N14": {"Vzz_1e21_V_per_m2": 1.41, "asymmetry": 0.62, "Vzz_axis": "at 72° to its shortest bond (to Zr)", "isotope": "14N", "quadrupole_coupling_size_MHz": 0.696, "highest_NQR_line_MHz": 0.63}, "N15": {"Vzz_1e21_V_per_m2": -1.01, "asymmetry": 0.99, "isotope": "14N", "quadrupole_coupling_size_MHz": 0.499, "highest_NQR_line_MHz": 0.497}, "N16": {"Vzz_1e21_V_per_m2": 1.05, "asymmetry": 0.58, "Vzz_axis": "at 73° to its shortest bond (to Zr)", "isotope": "14N", "quadrupole_coupling_size_MHz": 0.519, "highest_NQR_line_MHz": 0.464}}}, "ground_state": {"method": "r²SCAN", "program": "dft", "energy_above_hull_meV_per_atom": 0, "magnetic_order": "none"}, "notes_on_the_results": {"notes": ["By Löwdin's projections, N1's p orbital along the axis of Vzz holds 1.41 electrons, and the two across it 1.44 each on average; N12's p orbital along the axis of Vzz holds 1.41 electrons, and the two across it 1.44 each on average; N4's p orbital along the axis of Vzz holds 1.41 electrons, and the two across it 1.44 each on average. These counts move charge from anions to cations, so they compare only between sites with like neighbours, and to about 0.03 electron. In our tests an imbalance of under 0.2 electron followed the gradient poorly.", "Where the asymmetry is near 1, Vzz's sign and axis say little."]}, "run_times": {"this_property": ["r²SCAN single point with electric field gradients (40 atoms, 96 k-points): 45 s on 16 vCPUs (AMD EPYC).", "r²SCAN single point (40 atoms, 96 k-points): 71 s on 16 vCPUs (AMD EPYC).", "Together these used 31 vCPU-minutes."]}}